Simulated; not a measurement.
{"formula": "KGdGeS4", "space_group": "P2_1", "property": "altermagnetism and spin splitting", "method": {"name": "r²SCAN+rVV10", "program": "dft", "known_error": "Its classing of a given order agreed with a second analysis for all 137 antiferromagnets in our tests, and r²SCAN overstated the largest splitting by 40% in the one metal that we set against photoemission (Yang et al., arXiv:2405.12575)."}, "notes": ["These values belong to the calculated collinear order, which may well not be the real one, and another order would have others.", "A mean splitting is over a k-mesh with points where symmetry allows no splitting, which in our tests made it typically 5% too low, and can hide most of a small one.", "The remaining notes are on the crystal's structure and ground state.", "The gap in r²SCAN+rVV10 is typically 20 to 30% too narrow, by our tests.", "r²SCAN+rVV10 can choose the wrong magnetic order, or give one to a crystal that really has none."], "caution": "Some of these results are doubtful; see the notes after them.", "structure": {"cell": {"a": 6.497, "b": 6.655, "c": 8.528, "beta": 107.82}, "sites": [["K", "2a", 0.2378, 0, 0.437], ["Gd", "2a", 0.2701, 0.0151, 0.9472], ["Ge", "2a", 0.2788, 0.4811, 0.1794], ["S", "2a", 0.0785, 0.4787, 0.3428], ["S", "2a", 0.0707, 0.4206, 0.9252], ["S", "2a", 0.4726, 0.7418, 0.7749], ["S", "2a", 0.4847, 0.7519, 0.2085]], "relaxed_in": "r²SCAN+rVV10", "starting_structure": "a calculated one from the Materials Project"}, "values": {"is_altermagnet": true, "largest_spin_moment_within_a_sphere_μB": 6.98, "wave_type": "d", "mean_splitting_in_the_top_1_eV_of_filled_states_eV": 0.009, "mean_splitting_in_the_bottom_1_eV_of_empty_states_eV": 0.006, "largest_splitting_in_those_filled_states_eV": 0.039, "is_clearly_below_other_sorts_of_order": false, "best_other_order_less_best_altermagnet_meV_per_magnetic_atom": 0.0}, "ground_state": {"method": "r²SCAN+rVV10", "program": "dft", "energy_above_hull_meV_per_atom": 0, "magnetic_order": "antiferromagnetic", "kind_of_order_is_decided_in_this_method": false}, "notes_on_the_results": {"notes": ["In the calculated order, spins are opposed in all of the Gd–Gd pairs at 4.38 Å and in all at 5.11 Å. The real crystal's pattern can be another.", "It is an altermagnet, of d-wave type. No translation or inversion takes one spin's atoms to the other's, but a twofold screw rotation does. So the two spins' bands are split, with a sign that changes across two surfaces through Γ. Of the orders that were searched, the best that isn't an altermagnet lies within 0.5 meV per Gd of it, which is too close to rank. That compares the best order of each sort on the structure and k-points of the search's rougher runs, and so leaves out what each gains by relaxing. The two oppose about the same shares of the near pairs of spins, so a list of orders by those shares may show them as one. An order that alternates from cell to cell is no altermagnet. For each of the 7 distinct ways to double the cell, the one that is most like this order was also run, with no atom moved from this order's own relaxed structure. The lowest of those, which alternates across the (001) planes, lies within 0.5 meV per Gd of it, which is too close to rank. The energy that is given for the best other order counts the lowest of the doubled cells too.", "The splittings leave out spin–orbit coupling, and are between each band and the same band of the other spin at its k-point. The largest splitting found in the top 1 eV of the filled states is 0.039 eV, between −0.80 and −0.76 eV from the valence top, at a point near k = (0.15, 0.25, 0.25). Bands are paired in order of energy, which understates a splitting where they cross. Here k is in the reciprocal axes of the conventional cell.", "The remaining notes are on the crystal's structure and ground state.", "The magnetic order is undecided, since the lowest states are too close to rank with confidence.", "The gap depends on the order: in r²SCAN+rVV10 and on the same k-points, another state, with a net moment of 7.0 μB per formula unit, has a gap that is 0.08 eV narrower."]}, "run_times": {"this_property": ["r²SCAN+rVV10 single point, 8 runs (spin-polarised): from 23 s to 42 s (both of those: 28 atoms, 48 k-points) on 16 vCPUs (AMD EPYC), summing to 4.2 min."]}}